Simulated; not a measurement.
{"material": "amorphous Si₄₅Al₃₀B₂₅ oxynitride with 19% N", "family": "silicate glasses and oxynitrides", "design": {"base": "Si", "second": "B", "second_percent": 25, "third": "Al", "third_percent": 30, "fourth": null, "fourth_percent": 0, "nitrogen": 19}, "nominal_atomic_percent": {"Al": 11.65, "B": 9.71, "N": 11.62, "O": 49.55, "Si": 17.47}, "method": "One cell of this glass, which learned potentials quenched from the melt and DFT then relaxed. One cell's values scatter about the glass's. Springs kept the hot anions from pairing. So fast a quench leaves more disorder than a real glass has, and the composition may really crystallise or unmix. VASP then calculated the cells in r²SCAN+rVV10 at one k-point, without spin. A cell counts as relaxed if no force is over 0.15 eV/Å. A learned potential proposes how the ions follow a strain or a field, and directions in which it slides are pinned. That can leave one cell's modulus a fifth too high. The moduli are Voigt's averages, an upper bound. Neighbours are counted within 1.32 times the cation's usual distance to its three nearest anions, and their means are over the cations. The mean bond length averages each kind of bond's median. The formation energy is from the elements' crystals and molecules, whose runs had their own cutoff and k-meshes, with no correction. The electrons' responses are plain r²SCAN's. The spectrum is of independent electrons on a finer mesh, with the empty bands raised by HSE06's shift. Tauc's line is fitted where α is 30,000 to 200,000 per cm, and no gap is given where it ends well below the cells' lowest transitions. The index is at 633 nm, from ε∞ in a finite field, with that spectrum's dispersion.", "check_against_measurements": {"summary": "Against measurements on dense films and bulk glasses of oxides and oxynitrides, this method's mean error, and its root-mean-square error in a change, were: density 1% low and 5% (45 cases); Young's modulus 18% low and 21% (29 cases); index 1% high and 3% (34 cases); dielectric constant κ 3% low and 37% (76 cases); Tauc gap 13% low and 23% (31 cases, and 1 with no value). Over amorphous materials of all sorts, they were 1% high and 2% for 50 bond lengths, and 1% high and 13% for 53 coordination numbers. No formation energy or thermal conductivity was compared.", "properties": {"density": {"bar": "met", "least_change_taken_as_resolved": "12%"}, "Young's modulus": {"bar": "missed, with an error in a change of 21% (23% among films), against a bar of 11% and 64% for predicting no change", "least_change_taken_as_resolved": "26%"}, "refractive index": {"bar": "missed, with an error in a change of 4.1% among films, against a bar of 3.5% and 19% for predicting no change", "least_change_taken_as_resolved": "7%"}, "dielectric constant κ": {"bar": "missed, with an error in a change of 37% (45% among films), against a bar of 15% and 90% for predicting no change", "least_change_taken_as_resolved": "57%"}, "Tauc gap": {"bar": "missed, with an error in a change of 23%, against a bar of 9% and 39% for predicting no change", "least_change_taken_as_resolved": "26%"}, "mean bond length": {"bar": "missed, with an error in a change of 2.7% among films, against a bar of 2% and 22% for predicting no change", "least_change_taken_as_resolved": "4%"}, "mean coordination number": {"bar": "missed, with an error in a change of 13% (15% among films), against a bar of 10% and 69% for predicting no change", "least_change_taken_as_resolved": "17%"}}}, "atoms_in_the_cell": {"Al": 12, "B": 10, "N": 12, "O": 51, "Si": 18}, "density_g_per_cm3": 2.536, "youngs_modulus_gpa": 100.819, "mean_coordination": 3.8, "mean_bond_length_angstrom": 1.646, "formation_energy_ev_per_atom": -2.519, "static_dielectric_constant": 5.628, "refractive_index": 1.627, "tauc_gap_ev": 5.774, "bulk_modulus_gpa": 66.771, "shear_modulus_gpa": 40.381, "electronic_dielectric_constant": 2.604, "hse06_gap_between_levels_at_gamma_ev": 4.703, "failures": [], "structure_from_the_learned_potential": {"cubic_cell_side_angstrom": 10.816, "positions_angstrom": {"Al": [[6.369, 2.116, 7.101], [9.653, 5.497, 2.983], [6.575, 0.321, 4.661], [6.884, 9.781, 1.873], [3.875, 10.555, 5.774], [4.625, 7.305, 1.907], [4.871, 2.942, 4.369], [10.715, 6.872, 0.482], [0.357, 4.462, 5.486], [3.217, 4.676, 0.516], [5.054, 1.421, 2.047], [1.637, 1.991, 7.058]], "B": [[6.778, 4.97, 5.86], [1.452, 9.776, 4.669], [3.105, 4.055, 6.296], [2.692, 0.881, 3.579], [2.466, 0.293, 1.468], [2.423, 7.58, 3.695], [0.311, 1.315, 2.427], [7.262, 4.936, 7.714], [6.65, 7.368, 6.738], [9.612, 1.911, 0.315]], "N": [[8.854, 10.086, 8.14], [7.134, 6.014, 6.768], [7.596, 9.795, 0.059], [9.74, 7.066, 3.942], [1.723, 1.077, 2.475], [2.593, 10.621, 4.457], [2.07, 5.187, 9.926], [7.778, 4.897, 9.02], [1.27, 7.77, 10.478], [1.472, 8.325, 4.53], [3.102, 0.996, 6.938], [8.389, 0.13, 5.274]], "O": [[0.612, 6.091, 5.895], [7.54, 8.558, 2.905], [5.312, 10.059, 5.026], [3.667, 6.467, 0.55], [8.295, 1.914, 7.372], [10.286, 1.399, 3.534], [5.299, 7.5, 6.906], [10.02, 3.522, 8.599], [10.791, 1.601, 6.912], [0.304, 10.352, 5.173], [9.523, 7.716, 1.385], [7.067, 7.084, 10.431], [3.805, 0.332, 1.43], [3.814, 3.419, 10.147], [5.584, 8.804, 9.201], [6.507, 0.342, 7.193], [9.03, 1.139, 10.171], [2.489, 4.144, 1.976], [3.828, 9.564, 7.468], [1.765, 10.208, 0.725], [1.795, 3.535, 6.037], [2.132, 6.208, 3.532], [9.571, 5.737, 10.357], [10.164, 8.269, 6.402], [3.511, 8.023, 3.036], [6.001, 1.985, 5.308], [4.006, 0.71, 9.538], [9.671, 3.828, 6.047], [8.978, 7.461, 8.615], [5.617, 5.929, 2.301], [5.675, 2.541, 8.623], [5.717, 3.337, 2.833], [6.856, 3.9, 6.82], [3.878, 1.722, 3.552], [10.529, 1.46, 1.18], [6.493, 4.918, 4.59], [0.24, 5.623, 1.7], [9.266, 3.266, 0.282], [1.828, 10.131, 8.961], [1.764, 2.675, 8.677], [0.231, 4.389, 3.699], [10.328, 9.679, 10.283], [5.565, 8.637, 1.099], [9.742, 9.768, 3.109], [8.101, 4.858, 2.564], [6.405, 0.414, 2.775], [3.443, 7.348, 8.819], [7.5, 8.402, 6.663], [3.387, 4.446, 7.58], [4.003, 4.078, 5.325], [5.618, 1.979, 0.477]], "Si": [[8.907, 10.35, 9.891], [4.551, 8.258, 8.102], [9.128, 8.276, 2.867], [8.097, 0.265, 6.968], [3.141, 0.066, 8.331], [0.074, 7.429, 5.186], [6.467, 8.609, 10.52], [9.824, 0.041, 4.342], [6.532, 4.785, 2.936], [8.249, 6.447, 9.593], [2.648, 3.947, 8.955], [9.709, 2.722, 7.203], [1.114, 9.485, 10.288], [4.878, 2.049, 9.895], [1.409, 5.05, 2.72], [9.173, 4.157, 9.776], [2.57, 6.794, 10.059], [8.963, 8.544, 7.402]]}}, "structure_relaxed_by_dft": {"cubic_cell_side_angstrom": 10.795, "positions_angstrom": {"Al": [[6.353, 2.119, 7.085], [9.643, 5.487, 2.962], [6.563, 0.324, 4.642], [6.863, 9.763, 1.869], [3.869, 10.539, 5.764], [4.612, 7.29, 1.896], [4.857, 2.939, 4.367], [10.695, 6.861, 0.477], [0.353, 4.442, 5.473], [3.225, 4.668, 0.519], [5.068, 1.453, 2.048], [1.628, 1.978, 7.052]], "B": [[6.77, 4.966, 5.836], [1.448, 9.754, 4.671], [3.095, 4.049, 6.288], [2.677, 0.887, 3.579], [2.47, 0.312, 1.461], [2.425, 7.565, 3.701], [0.306, 1.318, 2.422], [7.242, 4.928, 7.692], [6.648, 7.363, 6.695], [9.587, 1.914, 0.311]], "N": [[8.841, 10.071, 8.127], [7.134, 6.007, 6.742], [7.574, 9.78, 0.064], [9.72, 7.046, 3.947], [1.719, 1.091, 2.468], [2.581, 10.602, 4.453], [2.068, 5.167, 9.918], [7.751, 4.89, 9.004], [1.262, 7.761, 10.439], [1.475, 8.302, 4.537], [3.106, 1.004, 6.927], [8.368, 0.133, 5.267]], "O": [[0.628, 6.063, 5.892], [7.511, 8.541, 2.911], [5.307, 10.043, 5.024], [3.658, 6.465, 0.544], [8.269, 1.912, 7.366], [10.257, 1.403, 3.529], [5.294, 7.501, 6.857], [10.001, 3.519, 8.581], [10.763, 1.589, 6.897], [0.291, 10.321, 5.166], [9.493, 7.676, 1.393], [7.044, 7.062, 10.436], [3.811, 0.371, 1.423], [3.803, 3.392, 10.144], [5.587, 8.765, 9.165], [6.482, 0.343, 7.194], [9.004, 1.147, 10.141], [2.506, 4.129, 1.979], [3.821, 9.548, 7.45], [1.778, 10.174, 0.74], [1.784, 3.515, 6.031], [2.128, 6.194, 3.532], [9.56, 5.726, 10.33], [10.169, 8.241, 6.412], [3.516, 8.004, 3.039], [5.998, 1.984, 5.294], [4.024, 0.7, 9.523], [9.639, 3.818, 6.026], [8.938, 7.46, 8.612], [5.597, 5.904, 2.272], [5.663, 2.553, 8.603], [5.698, 3.318, 2.818], [6.828, 3.89, 6.798], [3.874, 1.718, 3.555], [10.503, 1.465, 1.179], [6.474, 4.904, 4.566], [0.255, 5.613, 1.689], [9.234, 3.269, 0.288], [1.822, 10.132, 8.949], [1.749, 2.644, 8.678], [0.233, 4.374, 3.688], [10.305, 9.668, 10.276], [5.544, 8.625, 1.096], [9.719, 9.747, 3.099], [8.091, 4.843, 2.544], [6.406, 0.423, 2.771], [3.445, 7.321, 8.788], [7.505, 8.395, 6.62], [3.377, 4.419, 7.579], [3.989, 4.082, 5.31], [5.653, 1.975, 0.472]], "Si": [[8.884, 10.335, 9.875], [4.545, 8.236, 8.065], [9.102, 8.252, 2.872], [8.071, 0.263, 6.959], [3.144, 0.073, 8.318], [0.084, 7.404, 5.185], [6.45, 8.592, 10.498], [9.8, 0.042, 4.335], [6.521, 4.769, 2.917], [8.222, 6.433, 9.583], [2.63, 3.922, 8.953], [9.682, 2.715, 7.187], [1.113, 9.474, 10.275], [4.884, 2.047, 9.883], [1.418, 5.034, 2.715], [9.143, 4.15, 9.755], [2.559, 6.777, 10.025], [8.955, 8.533, 7.39]]}}, "run_times": ["melt and quench on the learned potential PET-MAD-S 1.6 (with VASP's single points, to correct its pressure), 6 runs (103 atoms): 2,671 to 11,131 s each on 4 vCPUs (AMD EPYC, Intel Xeon).", "r²SCAN+rVV10 relaxation in VASP, 6 runs (103 atoms): 228 to 534 s each on 16 vCPUs (AMD EPYC, Intel Xeon).", "r²SCAN response to a field in VASP, 4 runs (103 atoms): 458 to 1,554 s each on 16 vCPUs (AMD EPYC, Intel Xeon).", "r²SCAN+rVV10 force constants in VASP, 4 runs (103 atoms): 311 to 730 s each on 16 vCPUs (AMD EPYC, Intel Xeon).", "r²SCAN+rVV10 elastic constants in VASP, 6 runs (103 atoms): 590 to 825 s each on 16 vCPUs (AMD EPYC, Intel Xeon).", "HSE06 levels in VASP, 4 runs (103 atoms): 96 to 198 s each on 16 vCPUs (AMD EPYC, Intel Xeon).", "r²SCAN optical spectrum in VASP, 4 runs (103 atoms): 371 to 855 s each on 16 vCPUs (AMD EPYC, Intel Xeon).", "r²SCAN response to a field in VASP (again, by damped steps, as the Born charges had missed their sum rule) (103 atoms): 1,775 s on 16 vCPUs (AMD EPYC)."]}